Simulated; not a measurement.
{"formula": "Pt8Ga2Si", "space_group": "C2/m", "property": "plasma frequency and Fermi velocity", "method": {"name": "r²SCAN", "program": "The DFT code and BoltzTraP2 26.3.1", "known_error": "In our tests on 28 metals, its plasma frequencies missed the measured ones by 13% in the median and were mostly too high, most of all in the magnets Fe and FeSn, at 1.7 and 2.6 times the measured."}, "notes": ["BoltzTraP2 interpolated the bands from 913 irreducible k-points. The sums over the Fermi surface are at 300 K, without spin–orbit coupling. The plasma frequency is Drude's, unscreened. All electrons are taken to have one mean free path λ, which isn't calculated. Correlations that make electrons heavier are left out."], "structure": {"cell": {"a": 16.27, "b": 3.951, "c": 5.482, "beta": 106.72}, "sites": [["Pt", "4i", 0.1071, 0, 0.4098], ["Pt", "4i", 0.143, 0, 0.9551], ["Pt", "4i", 0.2815, 0, 0.7021], ["Pt", "4i", 0.4818, 0, 0.2459], ["Ga", "4i", 0.321, 0, 0.2801], ["Si", "2a", 0, 0, 0]], "relaxed_in": "r²SCAN", "starting_structure": "a calculated one from the Alexandria database"}, "values": {"plasma_frequency_eV": 3.43, "rms_fermi_velocity_1e5_m_per_s": 4.16, "resistivity_times_mean_free_path_1e-16_ohm_m2": 19.3, "lowest_plasma_frequency_eV": 2.48, "highest_plasma_frequency_eV": 3.96, "resistivity_times_mean_free_path_along_best_axis_1e-16_ohm_m2": 15.4, "resistivity_times_mean_free_path_along_worst_axis_1e-16_ohm_m2": 34.4}, "ground_state": {"method": "r²SCAN", "program": "dft", "energy_above_hull_meV_per_atom": 62, "magnetic_order": "none"}, "notes_on_the_results": {"notes": ["The plasma frequency is 3.96 eV along b, 3.66 at 4° from c and 2.48 at 4° from the normal to the bc plane, with a root mean square of 3.43. On their own k-mesh, these sums have 0.40 states per eV and atom at the Fermi level.", "The resistivity times λ is 15.4 × 10⁻¹⁶ Ω m² along b, 16.2 at 2° from c and 34.4 at 2° from the normal to the bc plane, with a harmonic mean of 19.3."]}, "run_times": {"this_property": ["r²SCAN single point with band energies, 5 runs (11 atoms, 240 k-points): from 20 s (bands at 137 k-points) to 53 s (bands at 913 k-points) on 16 vCPUs (Intel Xeon), summing to 2.8 min.", "BoltzTraP2, band interpolation and Boltzmann transport, 3 runs (11 atoms): from 4 s (7 bands, 352 irreducible k-points) to 8 s (7 bands, 913 irreducible k-points) on 4 vCPUs (AMD EPYC), summing to 17 s.", "Together these used 46 vCPU-minutes."]}}